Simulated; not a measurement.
{"reaction": "[Ge(OH)₆]²⁻ + C₇H₆O₃ ⇌ [Ge(C₇H₄O₃)(OH)₄]²⁻ + 2 H₂O", "what": "Exchange of hydroxide, oxide or water for C₇H₆O₃, to give Ge(IV) with 1 × salicylate, at a net charge of −2", "ligand": {"name": "salicylate", "as_a_neutral_molecule": "C₇H₆O₃", "SMILES_without_its_movable_protons,_and_with_its_donors_numbered": "[O-:1]c1ccccc1C([O-:2])=[O:3]"}, "about": "An equilibrium in water at 25 °C and infinite dilution, of the sort that decides what wet etches, cleans and polishes dissolve and keep in solution. A complex here has one central atom, and is given in its lowest form found, with whatever number of bound waters that has. Ions and ligands are crossed to fill series, so many of these species would really precipitate, polymerise or react further, or form too slowly to be seen, and none of that is considered.", "series": ["Exchange of hydroxide, oxide or water for C₇H₆O₃, to give M(IV) with 1 × salicylate, at a net charge of −2", "Exchange of hydroxide, oxide or water for L, with a charge of 0, to give Ge(IV) with 1 × L, at a net charge of −2", "Exchange of hydroxide, oxide or water for C₇H₆O₃, to give Ge(IV) with n × salicylate, at a net charge of −2", "Exchange of hydroxide, oxide or water for C₇H₆O₃, to give Ge(IV) with 1 × salicylate, at a net charge of q"], "method": {"solvent": "There are two models of the water, both inside a continuum. The fuller one gives each solute 12 explicit outer waters, beyond any that are bound to its centre. The other has no outer waters. The continuum has no hydrogen bonds, and hydrates small or highly charged ions too weakly, so without outer waters a reaction that neutralises charge is often too favourable by many powers of ten.", "structures": "The learned potential OrbMol-v2, with a cheap continuum and corrections from DFT, searched the number of bound waters, the donors, the protons' places, the shape and the conformation. The lowest forms were then relaxed in B3LYP-D4 by PySCF, in C-PCM water with SMD's radii, with def2-SVP on H to F, def2-TZVP on heavier atoms (less the main groups' f functions), and diffuse functions on N, chalcogens and halogens. They were ranked by their free energy in ωB97M-V, the main method, less 8 kJ/mol for each bound water, which is our estimate of its gain from outer waters. The lowest was given outer waters, as were any close second and any likely form with one or two more bound waters, which may last only among outer ones. The lowest of those was then taken, by that method and the potential's vibrations, or by DFT's own where those were in doubt. It's used in every method. The model with no outer waters uses the form from which that cluster was begun, which needn't be its own lowest. Except under its clusters, a species is described below as it is with no outer waters.", "outer_waters": "The learned potential searched about 250 arrangements of the outer waters on that form, and B3LYP-D4 relaxed the whole of the likeliest cluster in which the solute keeps its protons and ligands. Its vibrations are from one-sided differences of DFT's forces, less the potential's estimate of their anharmonic error. A solute X has the chemical potential of X(H₂O)₁₂, less that of (H₂O)₁₂ at a twelfth of the liquid's concentration. One minimum so stands for the liquid's many arrangements. Bound waters may come off as it relaxes, which leaves more than 12 outer ones, and those further ones are subtracted at water's own chemical potential. The solute's conformation isn't searched again among the waters, so it may keep an inner hydrogen bond that they would really open. A free ligand, or an ion with only water's ligands, usually has the mean of two or three independent searches. Any CCSD(T) value with outer waters is ωB97M-V's, plus what CCSD(T) changes in the reaction without them, in which each proton is for this counted as H₃O⁺ less H₂O. There is none if a species has another form among the waters.", "free_energies": "All methods share the terms for nuclear motion: a rigid rotor with B3LYP-D4's unscaled harmonic vibrations, from differences of its forces, with Grimme's free-rotor entropy for modes under about 100 cm⁻¹. Small imaginary wavenumbers, which waters' nearly free turns often give, count as real. The terms include the spin's multiplicity and the symmetry number, which for a complex and its clusters is that of its donors on the nearest ideal polyhedron, halved if it's chiral and its ligand isn't. A linear complex has the whole molecule's, if that is larger. Other forms, conformers and orbital degeneracy aren't counted. Solutes are at 1 mol/L, and water is the pure liquid.", "energies": "Final energies are single points by PySCF, in the def2-TZVPD basis with density fitting, in SMD's continuum of water at 25 °C, with SMD18's radii for Br and I and at least 2 Å for each metal. Elements past Kr have def2's scalar-relativistic core potentials, and there is no other relativity, no spin–orbit coupling and no counterpoise correction. The second continuum is C-PCM, with 1.2 times the van der Waals radii (1.32 Å for H, and at least 2.4 Å for metals) and no surface tensions. The values in a vacuum are on the same structures. There most ions with two or more negative charges don't bind their last electrons, which only the basis holds in. CCSD(T) is a composite estimate of its basis limit in a vacuum, with ωB97M-V's solvation energy added: Hartree–Fock in quadruple zeta, MP2's correlation extrapolated from triple and quadruple zeta (both by PySCF), and Psi4's DLPNO-CCSD(T) less its local MP2 in triple zeta, with its normal cut-offs, but for a tight one on pairs and looser ones on triples. The bases are jun-cc-pV(n+d)Z for H, B to F and Al to Cl, cc-pwCVnZ for the d block, and aug-cc-pwCVnZ less its highest diffuse shell for the heavier p block, with core potentials from Cu on. The d block's outer cores and the heavier p block's d shells are correlated, and other cores are frozen. On 14 small reactions of ours, the local approximation was 0.014 eV (0.6% of their mean size) from canonical CCSD(T) on average, and at most 0.04 eV (3%), and bound every complex a little too weakly.", "water": "With outer waters, a water molecule's chemical potential is the step from (H₂O)₁₂ to (H₂O)₁₃, by the means of about 16 searches of each. Without them, it's that of one molecule in the continuum, at 55.34 mol/L.", "properties": "Charges, spins and Wiberg's bond orders are of ωB97M-V's orbitals in SMD, in intrinsic atomic orbitals that are built on the free atoms' Hartree–Fock orbitals. The frontier levels are that calculation's too, where the lowest empty one is often a diffuse state, and the dipole is about the centre of mass.", "tests": "Of 464 species that were searched again with twice the starts, 13 came out over 14 kJ/mol lower with outer waters, which is 2.5 powers of ten in a constant, and 13 as much higher. The largest fall was 25 kJ/mol. Of 925 searches of outer waters on ions that had several, 1 ended over 25 kJ/mol above their middle one, or the lower of two. Such a stray is left out, but wouldn't be noticed in a complex with a ligand, which nearly always has only one. In 189 reactions with no outer waters, ωB97M-V/def2-QZVPPD was 2.9 kJ/mol from the main method on average (4.2% of their free energies' mean size). In 189 reactions with no outer waters, ωB97M-V by Psi4 was 0.9 kJ/mol from the main method on average (1.3% of their free energies' mean size).", "runs": "The runs below include those on rival forms, whose warnings needn't apply to the forms that are used."}, "results": [{"model": "with 12 outer waters", "equation": "[Ge(OH)₆]²⁻ + C₇H₆O₃ ⇌ [Ge(C₇H₄O₃)(OH)₄]²⁻ + 2 H₂O", "known_error": "We found too few measured constants of this sort to check it. As a rough guide, this is the check of our binding constants. Against 553 binding constants that were measured, or follow from measured constants, ωB97M-V's values with 12 outer waters were 2.5 powers of ten off on average (50% of their mean size), with a mean error of +1.8.", "scatter": "Independent searches of one solute's outer waters scatter by about 6 kJ/mol, which here is a standard deviation of about 1.3 in the value.", "log₁₀ K of exchange": {"ωB97M-V": 12.5, "PBE0-D3(BJ)": 12.2, "r²SCAN-D4": 10.9, "CCSD(T)": 13.8}, "agreement": "The 4 methods agree in sign, and span 2.9, or 23% of ωB97M-V's value. They share the structures and the model of the water, whose errors aren't in that spread."}, {"model": "with no outer waters", "equation": "[Ge(OH)₆]²⁻ + C₇H₆O₃ ⇌ [Ge(C₇H₄O₃)(OH)₄]²⁻ + 2 H₂O", "known_error": "We found too few measured constants of this sort to check it. As a rough guide, this is the check of our binding constants. Against 553 binding constants that were measured, or follow from measured constants, ωB97M-V's values with no outer waters were 9.3 powers of ten off on average (185% of their mean size), with a mean error of +9.3.", "log₁₀ K of exchange": {"ωB97M-V": 13.7, "PBE0-D3(BJ)": 13.5, "r²SCAN-D4": 13.0, "LC-ωPBE-D3(BJ)": 14.4, "CCSD(T)": 14.9}, "agreement": "The 5 methods agree in sign, and span 1.9, or 14% of ωB97M-V's value. They share the structures and the model of the water, whose errors aren't in that spread.", "in_another_continuum": {"ωB97M-V in C-PCM": 16.0}}], "free_energy's_parts_kJ_per_mol": {"ωB97M-V energy in a vacuum": -151.8, "ωB97M-V SMD solvation": 93.2, "B3LYP-D4 nuclear motion, with spin and symmetry": -19.4, "total with no outer waters": -77.9, "ωB97M-V change to the model with outer waters": 6.4, "total with 12 outer waters": -71.5}, "species": [{"species": "[Ge(OH)₆]²⁻", "spin": "singlet", "coordination_number": 6, "shape": "octahedral", "bonds_to_the_centre": [{"donor": "OH", "B3LYP-D4_lengths_Å": [1.923, 1.923, 1.924, 1.924, 1.924, 1.924], "ωB97M-V_bond_orders": [0.54, 0.54, 0.54, 0.54, 0.54, 0.54]}], "ωB97M-V_charges_e": {"Ge": 1.64, "OH, on average": -0.61}, "most_positive_proton": {"on": "O", "ωB97M-V_charge_e": 0.369, "B3LYP-D4_bond_length_Å": 0.968}, "ωB97M-V_levels_eV": {"highest filled": -9.726, "lowest empty": 0.835}, "ωB97M-V_dipole_D": 0.03, "ωB97M-V_SMD_solvation_energy_kJ_per_mol": -951.3, "CCSD_T1_diagnostic": 0.0153, "B3LYP-D4_zero_point_energy_kJ_per_mol": 206.8, "B3LYP-D4_symmetric_stretch_of_the_bonds_to_the_centre_cm⁻¹": 544, "symmetry_number": 24, "searched": {"relaxations by the learned potential": 264, "constitutions ranked by DFT": 7, "forms that DFT began to relax": 6}, "its_clusters_with_outer_waters": [{"hydrogen_bonds_given_to_the_outer_waters": 4, "hydrogen_bonds_taken_from_them": 10, "ωB97M-V_charge_on_them_e": -0.78, "B3LYP-D4_bonds_to_the_centre_Å": {"OH": [1.905, 1.908, 1.915, 1.922, 1.926, 1.935]}, "ωB97M-V_chemical_potential_less_that_with_no_outer_waters_kJ_per_mol": -42.0}, {"hydrogen_bonds_given_to_the_outer_waters": 4, "hydrogen_bonds_taken_from_them": 10, "ωB97M-V_charge_on_them_e": -0.8, "B3LYP-D4_bonds_to_the_centre_Å": {"OH": [1.906, 1.907, 1.912, 1.922, 1.925, 1.933]}, "ωB97M-V_chemical_potential_less_that_with_no_outer_waters_kJ_per_mol": -44.6}, {"hydrogen_bonds_given_to_the_outer_waters": 2, "hydrogen_bonds_taken_from_them": 10, "ωB97M-V_charge_on_them_e": -0.8, "B3LYP-D4_bonds_to_the_centre_Å": {"OH": [1.903, 1.911, 1.911, 1.919, 1.929, 1.93]}, "ωB97M-V_chemical_potential_less_that_with_no_outer_waters_kJ_per_mol": -47.6}]}, {"species": "C₇H₆O₃", "spin": "singlet", "the_ligands'_movable_protons_are_on": {"phenolic O": 1, "carboxyl O": 1}, "most_positive_proton": {"on": "O", "ωB97M-V_charge_e": 0.435, "B3LYP-D4_bond_length_Å": 0.976}, "ωB97M-V_most_negative_donor's_charge_e": -0.59, "ωB97M-V_levels_eV": {"highest filled": -8.823, "lowest empty": 0.393}, "ωB97M-V_dipole_D": 3.48, "ωB97M-V_SMD_solvation_energy_kJ_per_mol": -26.5, "CCSD_T1_diagnostic": 0.0147, "B3LYP-D4_zero_point_energy_kJ_per_mol": 313.2, "symmetry_number": 1, "searched": {"relaxations by the learned potential": 176, "constitutions ranked by DFT": 2, "forms that DFT began to relax": 3}, "its_clusters_with_outer_waters": [{"hydrogen_bonds_given_to_the_outer_waters": 1, "hydrogen_bonds_taken_from_them": 3, "ωB97M-V_charge_on_them_e": -0.01, "ωB97M-V_chemical_potential_less_that_with_no_outer_waters_kJ_per_mol": 15.4}, {"hydrogen_bonds_given_to_the_outer_waters": 1, "hydrogen_bonds_taken_from_them": 3, "ωB97M-V_charge_on_them_e": 0.0, "ωB97M-V_chemical_potential_less_that_with_no_outer_waters_kJ_per_mol": 11.0}, {"hydrogen_bonds_given_to_the_outer_waters": 1, "hydrogen_bonds_taken_from_them": 4, "ωB97M-V_charge_on_them_e": -0.02, "ωB97M-V_chemical_potential_less_that_with_no_outer_waters_kJ_per_mol": 16.0}]}, {"species": "[Ge(C₇H₄O₃)(OH)₄]²⁻", "spin": "singlet", "coordination_number": 6, "shape": "octahedral", "opposite_each_other": ["OH and OH", "OH and carboxyl O of C₇H₄O₃", "OH and phenolic O of C₇H₄O₃"], "bonds_to_the_centre": [{"donor": "phenolic O of C₇H₄O₃", "B3LYP-D4_lengths_Å": [1.958], "ωB97M-V_bond_orders": [0.45]}, {"donor": "carboxyl O of C₇H₄O₃", "B3LYP-D4_lengths_Å": [1.977], "ωB97M-V_bond_orders": [0.42]}, {"donor": "OH", "B3LYP-D4_lengths_Å": [1.88, 1.885, 1.89, 1.899], "ωB97M-V_bond_orders": [0.59, 0.58, 0.58, 0.57]}], "ωB97M-V_charges_e": {"Ge": 1.66, "C₇H₄O₃": -1.35, "OH, on average": -0.58}, "most_positive_proton": {"on": "O", "ωB97M-V_charge_e": 0.38, "B3LYP-D4_bond_length_Å": 0.968}, "ωB97M-V_levels_eV": {"highest filled": -8.08, "lowest empty": 0.879}, "ωB97M-V_dipole_D": 12.46, "ωB97M-V_SMD_solvation_energy_kJ_per_mol": -823.0, "CCSD_T1_diagnostic": 0.0156, "B3LYP-D4_zero_point_energy_kJ_per_mol": 394.8, "symmetry_number": 1, "searched": {"relaxations by the learned potential": 220, "constitutions ranked by DFT": 18, "forms that DFT began to relax": 9}, "other_forms": [{"form": "[Ge(C₇H₄O₃)(OH)₄]²⁻", "spin": "singlet", "shape": "trigonal bipyramidal", "donors": {"phenolic O of C₇H₄O₃": 1, "OH": 4}, "free_energy_above_it_with_no_outer_waters_kJ_per_mol": {"ωB97M-V": 13.0, "PBE0-D3(BJ)": 8.3, "r²SCAN-D4": 16.0, "LC-ωPBE-D3(BJ)": 9.2}}], "B3LYP-D4_harmonic_wavenumbers_cm⁻¹": "41 52 113 135 153 183 188 198 224 234 242 247 269 284 290 296 305 315 331 418 443 462 481 517 537 548 560 596 630 679 721 779 821 844 860 865 872 881 892 896 992 1018 1056 1114 1147 1164 1256 1284 1371 1378 1485 1496 1583 1605 1655 3173 3188 3194 3209 3807 3808 3809 3811", "B3LYP-D4_atoms_Å": "Ge 0.000 0.000 0.000; O 1.115 1.233 1.036; C 0.815 2.492 1.308; C 1.410 3.078 2.453; C 1.155 4.395 2.810; C 0.290 5.187 2.036; C -0.291 4.633 0.903; C -0.049 3.299 0.513; C -0.680 2.811 -0.747; O -1.278 3.604 -1.501; O -0.588 1.556 -1.068; H 2.077 2.454 3.054; H 1.629 4.812 3.703; H 0.081 6.222 2.316; H -0.958 5.235 0.284; O -1.096 -1.129 -1.029; O 1.409 -0.137 -1.265; O 0.655 -1.408 1.068; O -1.466 0.366 1.135; H -0.582 -1.414 -1.798; H 1.945 -0.902 -1.014; H 1.275 -1.041 1.714; H -1.411 -0.248 1.882", "forms_compared_with_outer_waters": {"about": "Each is from its own search, and as DFT left it. Their free energies are by ωB97M-V and the learned potential's vibrations, and are unsure by about 10 kJ/mol. ", "forms": [{"form": "[Ge(C₇H₄O₃)(OH)₄]²⁻", "spin": "singlet", "shape": "octahedral", "donors": {"phenolic O of C₇H₄O₃": 1, "carboxyl O of C₇H₄O₃": 1, "OH": 4}, "free_energy_kJ_per_mol": 0}, {"form": "[Ge(C₇H₄O₃)(OH)₄]²⁻", "spin": "singlet", "shape": "trigonal bipyramidal", "donors": {"phenolic O of C₇H₄O₃": 1, "OH": 4}, "free_energy_kJ_per_mol": 27}]}, "its_clusters_with_outer_waters": [{"hydrogen_bonds_given_to_the_outer_waters": 1, "hydrogen_bonds_taken_from_them": 9, "ωB97M-V_charge_on_them_e": -0.66, "B3LYP-D4_bonds_to_the_centre_Å": {"phenolic O of C₇H₄O₃": [1.931], "carboxyl O of C₇H₄O₃": [1.961], "OH": [1.87, 1.89, 1.897, 1.899]}, "ωB97M-V_chemical_potential_less_that_with_no_outer_waters_kJ_per_mol": -42.3}], "the_first_cluster's_B3LYP-D4_atoms_Å": "Ge 0.000 0.000 0.000; O 0.900 1.174 1.241; C 1.263 2.427 0.975; C 2.343 2.965 1.711; C 2.777 4.268 1.504; C 2.147 5.085 0.550; C 1.079 4.572 -0.174; C 0.614 3.254 0.018; C -0.558 2.801 -0.777; O -1.185 3.605 -1.499; O -0.942 1.566 -0.710; H 2.833 2.322 2.446; H 3.618 4.653 2.087; H 2.490 6.108 0.381; H 0.573 5.191 -0.915; O -1.018 -1.107 -1.111; O 1.299 0.364 -1.322; O 1.008 -1.446 0.704; O -1.360 -0.127 1.317; H -0.479 -1.543 -1.812; H 1.936 -0.362 -1.374; H 1.644 -1.112 1.355; H -2.131 -0.574 0.938; O 1.158 -0.922 -5.100; H 2.104 -0.942 -5.308; H 1.011 -0.048 -4.650; O -3.104 -0.147 -2.492; H -2.334 -0.505 -1.966; H -3.358 -0.867 -3.088; O -0.140 -3.562 1.893; H 0.327 -2.811 1.433; H 0.487 -4.300 1.899; O 0.363 -2.583 -3.013; H 1.124 -2.782 -2.421; H 0.720 -2.029 -3.745; O -0.945 -1.465 3.638; H -0.656 -2.334 3.295; H -1.127 -0.956 2.804; O -2.267 -3.259 0.040; H -1.605 -3.515 0.714; H -1.848 -2.474 -0.392; O -1.978 2.086 -3.689; H -2.419 1.289 -3.309; H -1.828 2.672 -2.911; O 1.363 0.151 3.788; H 0.599 -0.465 3.852; H 1.244 0.559 2.902; O 2.022 3.764 -3.589; H 2.589 3.797 -4.373; H 1.551 2.897 -3.659; O 2.303 -3.011 -1.076; H 2.300 -3.915 -0.729; H 1.843 -2.463 -0.384; O 0.698 1.356 -3.705; H -0.266 1.575 -3.725; H 0.876 0.982 -2.794; O -2.014 2.230 2.506; H -1.398 2.889 2.154; H -1.764 1.388 2.044"}], "run_times": ["a search by a learned potential (OrbMol-v2, with a cheap continuum), with single points by B3LYP-D4 in C-PCM water in PySCF, 3 runs (3 to 16 atoms): 18 to 310 s each on 8 vCPUs (AMD EPYC).", "relaxation of the likeliest forms by B3LYP-D4 in C-PCM water, in PySCF, 2 runs (13 to 16 atoms): 127 to 195 s each on 8 vCPUs (AMD EPYC, Intel Xeon).", "a search by a learned potential (OrbMol-v2, with a cheap continuum), with single points and forces by B3LYP-D4 in C-PCM water in PySCF (13 atoms): 103 s on 8 vCPUs (Intel Xeon).", "relaxation of the likeliest forms by B3LYP-D4 in C-PCM water, in PySCF (3 atoms): 17 s on 4 vCPUs (AMD EPYC).", "vibrations by B3LYP-D4 in C-PCM water, in PySCF (3 atoms): 5 s on 4 vCPUs (AMD EPYC).", "def2-TZVPD single points in PySCF, in four functionals in SMD water, and in ωB97M-V also in C-PCM and a vacuum, 6 runs (3 to 16 atoms): 11 to 267 s each on 4 vCPUs (AMD EPYC, Intel Xeon).", "vibrations by B3LYP-D4 in C-PCM water, in PySCF, 4 runs (13 to 23 atoms): 119 to 746 s each on 16 vCPUs (AMD EPYC, Intel Xeon).", "a search of outer waters by a learned potential (OrbMol-v2, with a cheap continuum), 8 runs (49 to 59 atoms): 559 to 1,366 s each on 32 vCPUs (AMD EPYC, Intel Xeon).", "relaxation with outer waters by B3LYP-D4 in C-PCM water, in PySCF, 6 runs (49 to 52 atoms): 455 to 1,216 s each on 16 vCPUs (AMD EPYC, Intel Xeon).", "vibrations with outer waters by B3LYP-D4 in C-PCM water, in PySCF, 15 runs (49 to 59 atoms): 1,299 to 4,412 s each on 32 vCPUs (AMD EPYC, Intel Xeon).", "def2-TZVPD single points in PySCF, in three functionals in SMD water, 6 runs (49 to 52 atoms): 941 to 1,363 s each on 16 vCPUs (AMD EPYC, Intel Xeon).", "a search by a learned potential (OrbMol-v2, with a cheap continuum), with single points and forces by B3LYP-D4 in C-PCM water in PySCF (26 atoms): 487 s on 16 vCPUs (Intel Xeon).", "relaxation of the likeliest forms by B3LYP-D4 in C-PCM water, in PySCF (26 atoms): 718 s on 16 vCPUs (AMD EPYC).", "def2-TZVPD single points in PySCF, in four functionals in SMD water, and in ωB97M-V also in C-PCM and a vacuum, 4 runs (23 atoms): 634 to 932 s each on 8 vCPUs (AMD EPYC, Intel Xeon).", "relaxation with outer waters by B3LYP-D4 in C-PCM water, in PySCF, 2 runs (59 atoms): 1,016 to 1,393 s each on 32 vCPUs (AMD EPYC).", "def2-TZVPD single points in PySCF, in three functionals in SMD water, 2 runs (59 atoms): 1,058 to 1,489 s each on 32 vCPUs (AMD EPYC)."]}